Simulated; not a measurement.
{"material": "amorphous Si₅₀Ba₃₃Ti₁₇ oxide", "nominal_atomic_percent": {"Ba": 12.36, "O": 62.55, "Si": 18.73, "Ti": 6.37}, "how_its_cells_were_made": "The learned potential PET-MAD-S 1.6 cooled 6 melts of about 100 atoms (starting temperature 3700 to 4300 K) at 82 to 95 K/ps, with its pressure corrected to DFT's, to 45% of their starting temperature, and then to 300 K in a few ps. VASP, in r²SCAN+rVV10 without spin, then relaxed each glass's atoms and volume at 0 K. Springs kept the hot anions from pairing. So fast a quench leaves more disorder than a real glass has, and the composition may really crystallise or unmix.", "cell": "Number 4 of 6. One cell's values scatter about the glass's.", "atoms_in_the_cell": {"Ba": 12, "O": 62, "Si": 19, "Ti": 6}, "structure": {"method": "A learned potential's quench, last relaxed in r²SCAN+rVV10 by our DFT code.", "cubic_cell_side_angstrom": 11.332, "positions_angstrom": {"Ba": [[11.1, 10.5, 8.6], [4.5, 7.6, 3.19], [2.31, 4.53, 5.13], [3.86, 10.49, 8.98], [2.28, 1.54, 0.92], [5.22, 7.06, 10.55], [10.75, 10.47, 1.47], [6.56, 10.45, 0.34], [7.33, 1.66, 7.32], [9.3, 5.75, 4.3], [1.87, 0.15, 5.17], [9.92, 6.6, 11.08]], "O": [[8.1, 4.16, 9.11], [1.9, 2.85, 9.82], [9.17, 3.77, 0.2], [3.94, 9.27, 6.37], [4.93, 6.5, 5.58], [4.9, 5.64, 1.61], [4.09, 9.32, 0.13], [11.26, 4.67, 1.23], [6.67, 4.91, 4.78], [0.28, 0.84, 3.25], [3.44, 5.11, 9.7], [0.4, 8.17, 3.86], [8.02, 8.76, 6.25], [4.81, 2.97, 3.97], [8.31, 8.75, 3.58], [2.37, 4.39, 0.58], [2.25, 7.57, 10.89], [5.12, 5.99, 7.84], [6.39, 0.47, 2.85], [11.03, 1.92, 0.62], [1.57, 10.21, 11.13], [10.06, 1.94, 5.17], [2.43, 6.04, 7.46], [7.9, 11.07, 4.96], [5.56, 3.89, 6.74], [2.26, 8.69, 1.98], [4.72, 0.31, 5.41], [8.55, 6.63, 1.99], [10.02, 3.14, 2.78], [6.41, 8.29, 1.74], [5.23, 2.96, 9.23], [5.98, 9.4, 4.73], [9.39, 8.39, 8.38], [1.87, 0.57, 8.0], [11.11, 4.46, 5.54], [9.86, 5.84, 8.16], [10.85, 7.28, 6.18], [9.04, 3.66, 6.72], [3.02, 3.33, 7.43], [2.24, 7.49, 5.46], [8.72, 9.11, 0.94], [6.14, 10.5, 7.24], [6.76, 3.81, 2.42], [3.48, 0.5, 2.95], [8.52, 10.99, 8.51], [0.42, 7.7, 8.63], [11.24, 7.86, 1.33], [7.52, 5.79, 6.99], [6.69, 8.94, 9.44], [3.45, 7.96, 8.6], [1.65, 6.16, 2.59], [10.93, 2.52, 7.86], [6.79, 4.78, 11.29], [9.04, 0.86, 2.95], [0.92, 5.37, 9.87], [4.96, 3.1, 0.63], [1.73, 3.49, 2.87], [4.79, 0.82, 10.73], [1.09, 2.4, 6.05], [0.64, 9.59, 6.2], [7.14, 2.22, 10.72], [7.25, 2.26, 4.5]], "Si": [[5.2, 10.16, 5.97], [5.78, 4.41, 1.24], [10.77, 3.05, 6.24], [5.45, 2.24, 10.66], [8.65, 4.85, 7.71], [1.02, 7.68, 2.42], [7.63, 9.43, 4.88], [1.45, 4.67, 1.88], [10.34, 1.73, 3.58], [7.99, 8.13, 2.02], [2.53, 9.0, 0.32], [0.76, 8.17, 5.49], [10.42, 7.32, 7.76], [6.34, 3.57, 3.98], [7.67, 0.83, 3.78], [7.84, 3.7, 10.64], [10.39, 3.25, 1.17], [2.1, 4.36, 10.31], [5.99, 5.45, 6.37]], "Ti": [[4.84, 1.1, 3.73], [3.65, 7.29, 6.88], [7.73, 9.46, 8.09], [1.48, 2.29, 7.95], [4.35, 4.21, 8.19], [1.98, 6.81, 9.15]]}}, "density": {"method": "The volume that VASP's r²SCAN+rVV10 gave after the learned potential's quench.", "known_error": "It was 4% from the measured density (root mean square) in 45 oxide glasses and dense films.", "g_per_cm3": 3.95}, "thermal_conductivity": {"method": "Calculated by the harmonic theory of Allen and Feldman, in r²SCAN+rVV10 without spin, by our plane-wave PAW DFT code. That relaxed the cell's atoms again at its volume, to 0.003 eV/Å, and found its force constants by perturbation theory, at 500 eV and Γ. They were interpolated to 4×4×4 wavevectors, with the long-ranged forces of the Born charges. A mode's diffusivity sums its couplings to the others by the heat flux, and we gave that sum's delta function a Gaussian's standard deviation of 1.2 meV, which is four spacings of the lower half of the modes. The modes have Bose–Einstein statistics, and the structure is frozen at every temperature. Anharmonicity, the long free paths of sound waves, any electrons' heat and a film's interfaces are left out.", "known_error": "It usually reads low, and it failed its check on films. For about 55 bulk oxide glasses at room temperature, it gave a median 0.8 of the measured value, and 0.65 to 1.1 for eight in ten. About a quarter of those were measured as diffusivities, which we multiplied by our own heat capacities. For 19 oxide and nitride films the median was 0.8 too, but that range was 0.5 to 1.6, and it predicted the changes between one laboratory's films no better than assuming none. In–Zn and In–Ga–Zn oxides read 0.45 to 0.75, and no oxide of Hf or Zr could be checked. Other temperatures are nearly unchecked, and the cold values can be much lower still, as Si₃N₄'s was at 100 K.", "at_300_k_w_per_m_k": 0.584, "along_x_y_and_z_at_300_k_w_per_m_k": [0.612, 0.478, 0.661], "by_temperature_w_per_m_k": {"100 K": 0.325, "150 K": 0.426, "200 K": 0.496, "250 K": 0.546, "300 K": 0.584, "400 K": 0.635, "500 K": 0.666, "600 K": 0.686}}, "dielectric_response": {"method": "Perturbation theory in r²SCAN+rVV10 by our DFT code, on a shifted 2×2×2 mesh, with the ions' part from the harmonic modes at Γ. One soft mode can dominate that part in a cell.", "known_error": "These weren't themselves checked against measurements. In 356 oxide cells both constants were a median 2% above those of a method in VASP, whose static constant erred by about 25% against measured oxides. That one was 1.6 to 1.8 times too high for five of nine films with much La or Zr, and only 0.4 to 0.6 of the four highest measured constants, those of Nb₂O₅, SrTa₂O₆, LaLuO₃ and a bismuth borate.", "electronic_dielectric_constant": 3.01, "static_dielectric_constant": 9.95, "mean_born_charges_e": {"Ba": 2.71, "O": -1.9, "Si": 3.27, "Ti": 3.91}}, "run_times": ["r²SCAN+rVV10 relaxation, perturbation theory with a field and Allen–Feldman sums in our DFT code (99 atoms): 499 s on 16 vCPUs (AMD EPYC)."]}